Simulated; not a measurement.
{"formula": "CeAu2ZnGe", "space_group": "I4mm", "property": "band gap", "method": {"name": "HSE06, without phonons or spin–orbit coupling", "program": "dft", "known_error": "In our tests HSE06 closed several narrow gaps, of up to 0.3 eV, and an optical one of 0.75 eV. A zero can also be false where the real crystal has a lower symmetry."}, "notes": ["The remaining notes are on the crystal's structure and ground state.", "r²SCAN leaves the 4f electron of trivalent Ce at the Fermi level, which can make an insulator a metal. A partly filled 4f shell has several states in r²SCAN, and a calculation can end in one that is up to 0.1 eV per atom above the lowest.", "r²SCAN can give a metal moments that are too large, or that the real one lacks, and can choose the wrong order."], "caution": "Some of these results are doubtful; see the notes after them.", "structure": {"cell": {"a": 4.463, "c": 10.189}, "sites": [["Ce", "2a", 0, 0, 0], ["Au", "4b", 0, 0.5, 0.2498], ["Zn", "2a", 0, 0, 0.3784], ["Ge", "2a", 0, 0, 0.6147]], "relaxed_in": "r²SCAN", "starting_structure": "a calculated one from the Open Quantum Materials Database"}, "values": {"band_gap_eV": 0.0}, "ground_state": {"method": "r²SCAN", "program": "dft", "energy_above_hull_meV_per_atom": 45, "band_gap_eV": 0.0, "band_gap_with_spin_orbit_eV": 0.0, "magnetic_order": "antiferromagnetic"}, "notes_on_the_results": {"notes": ["The moments change markedly in HSE06: one on Ce is 1.02 μB and has turned over, against 1.01 μB in r²SCAN."]}, "run_times": {"this_property": ["HSE06 single point with band energies, 2 runs (10 atoms, 105 k-points, bands at 12 k-points, spin-polarised): 15 to 18 min each on 16 vCPUs (Intel Xeon).", "PBEsol+U single point, 2 runs (10 atoms, 3×3×3 k-mesh, spin-polarised): 25 to 47 s each on 4 vCPUs (AMD EPYC).", "PBEsol+U search for the lowest filling of the orbitals (10 atoms, 3×3×3 k-mesh, spin-polarised, light settings): 71 s on 4 vCPUs (Intel Xeon).", "Together these used 9.1 vCPU-hours."]}}